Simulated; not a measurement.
{"formula": "DyBi2O4Cl", "space_group": "P4/mmm", "property": "infrared spectrum", "method": {"name": "r²SCAN, from the harmonic vibrations at Γ and the Born charges", "program": "our DFT code", "known_error": "In our tests of r²SCAN on 200 measured infrared and Raman lines of 41 crystals, half of the frequencies were within 1.6% and nine in ten within 7%, soft ones worst, but no intensity was compared with a measurement; none of those tests used our PAW files with 4f in the core."}, "notes": ["By symmetry, the optical modes are 2A1g + B1g + 3Eg, seen in Raman spectra alone; 3A2u + 4Eu, seen in infrared spectra alone; and B2u, seen in neither.", "Only a few kinds of bond are examined in naming a mode's motion, so it may also stretch others.", "The lines are at their harmonic, transverse frequencies. Stability away from Γ wasn't calculated. Intensities are areas, averaged over directions and for a mole of the formula as it's written. A relative one has the largest as 100, and is null where symmetry forbids the line. Brackets give the direction of the field that is absorbed. Only the main shares of the kinetic energy are given.", "The values leave out spin–orbit coupling.", "The remaining notes are on the crystal's structure and ground state.", "Dy is calculated as trivalent, with its 4f electrons held in the core, so their moment and levels are left out. Its PAW file is pslibrary's, regenerated with an added f projector that was set by agreement with VASP.", "The gap in r²SCAN is typically 20 to 30% too narrow, by our tests.", "With spin–orbit coupling a gap in r²SCAN is usually too narrow, so it needn't be nearer the real one than the gap without.", "The ground state's values with spin–orbit coupling are our DFT code's without it, plus the changes that VASP finds in r²SCAN, since our DFT code can't add it with our PAW files that hold 4f electrons in the core."], "caution": "The crystal's structure or ground state is in some doubt; see the notes after the results.", "structure": {"cell": {"a": 3.858, "c": 8.976}, "sites": [["Dy", "1a", 0, 0, 0], ["Bi", "2h", 0.5, 0.5, 0.2771], ["O", "4i", 0, 0.5, 0.1534], ["Cl", "1b", 0, 0, 0.5]], "relaxed_in": "r²SCAN", "starting_structure": "a measured one from the Crystallography Open Database"}, "values": {"infrared_active_lines": 7, "strongest_line_cm-1": 277, "its_intensity_km_per_mol": 4155, "total_intensity_km_per_mol": 6778, "highest_polar_longitudinal_frequency_cm-1": 551, "lines": [{"frequency_cm-1": 58, "symmetry": "Eg", "relative_intensity": null, "raman_active": true, "kinetic_energy": "Bi 96%"}, {"frequency_cm-1": 94, "symmetry": "Eu (⊥ c)", "relative_intensity": 14, "raman_active": false, "kinetic_energy": "Cl 82%, Bi 15%"}, {"frequency_cm-1": 107, "symmetry": "A2u (∥ c)", "relative_intensity": 7, "raman_active": false, "kinetic_energy": "Cl 86%"}, {"frequency_cm-1": 109, "symmetry": "Eu (⊥ c)", "relative_intensity": 0, "raman_active": false, "kinetic_energy": "Dy 67%, Bi 20%"}, {"frequency_cm-1": 126, "symmetry": "A1g", "relative_intensity": null, "raman_active": true, "kinetic_energy": "Bi 96%"}, {"frequency_cm-1": 199, "symmetry": "A2u (∥ c)", "relative_intensity": 0, "raman_active": false, "kinetic_energy": "Dy 60%, Bi 34%"}, {"frequency_cm-1": 277, "symmetry": "Eu (⊥ c)", "relative_intensity": 100, "raman_active": false, "kinetic_energy": "O 89%", "motion": "stretches Dy–O and Bi–O"}, {"frequency_cm-1": 284, "symmetry": "Eg", "relative_intensity": null, "raman_active": true, "kinetic_energy": "O 96%", "motion": "stretches Bi–O and Dy–O"}, {"frequency_cm-1": 316, "symmetry": "B2u", "relative_intensity": null, "raman_active": false, "kinetic_energy": "O 100%", "motion": "stretches Dy–O and Bi–O"}, {"frequency_cm-1": 430, "symmetry": "A2u (∥ c)", "relative_intensity": 27, "raman_active": false, "kinetic_energy": "O 89%", "motion": "stretches Dy–O and Bi–O"}, {"frequency_cm-1": 439, "symmetry": "B1g", "relative_intensity": null, "raman_active": true, "kinetic_energy": "O 100%", "motion": "stretches Dy–O and Bi–O"}, {"frequency_cm-1": 470, "symmetry": "Eu (⊥ c)", "relative_intensity": 16, "raman_active": false, "kinetic_energy": "O 100%", "motion": "stretches Bi–O"}, {"frequency_cm-1": 473, "symmetry": "Eg", "relative_intensity": null, "raman_active": true, "kinetic_energy": "O 100%", "motion": "stretches Dy–O and Bi–O"}, {"frequency_cm-1": 552, "symmetry": "A1g", "relative_intensity": null, "raman_active": true, "kinetic_energy": "O 96%", "motion": "stretches Dy–O and Bi–O"}]}, "ground_state": {"method": "r²SCAN", "program": "our DFT code", "energy_above_hull_meV_per_atom": 0, "magnetic_order_without_4f_moments": "none"}, "notes_on_the_results": {"notes": ["The Born charges, as means over directions and each element's atoms, are 4.13 for Dy, 4.21 for Bi, −2.68 for O and −1.86 for Cl. A line's dipole needn't follow from the mean Born charges, since their principal values run from 2.69 to 4.98 for Bi and from −3.74 to −2.13 for O.", "The remaining notes are on the crystal's structure and ground state.", "The ground state's band edges weren't searched for again with spin–orbit coupling, so its gap with that may be too wide."]}, "run_times": {"this_property": ["Our DFT code, r²SCAN DFPT Γ-point phonons, permittivity and Born charges with their ground state (8 atoms, 100 k-points, 400-point k-mesh for the field's response in a reduced basis, 1,176-point k-mesh for the sum of the electric susceptibility): 96 s on 16 vCPUs (AMD EPYC)."]}}